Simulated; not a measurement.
{"formula": "CrCo6Al5", "space_group": "Cmmm", "property": "magnetic moments under pressure", "method": {"name": "r²SCAN, from cells of slightly less and more volume with the shape and atoms relaxed, at 0 K", "program": "dft", "known_error": "In our tests of r²SCAN on three strongly magnetic metals, the net moment's fall with pressure was within 12% of the measured one in two of them, but three times too small in YFe₂, and in 29 crystals whose d ln m/d ln V was 1 or more, another meta-GGA found no magnetic order in half, and typically differed by a factor of two in the rest."}, "notes": ["The remaining notes are on the crystal's structure and ground state.", "r²SCAN puts the magnetic metals Cr, Fe and Co too low in energy beside many of their compounds, so one that has been made can seem unstable, most of all where that element is among its competing phases.", "r²SCAN can give a metal moments that are too large, or that the real one lacks, and can choose the wrong order."], "structure": {"cell": {"a": 4.045, "b": 12.133, "c": 5.581}, "sites": [["Cr", "2a", 0, 0, 0], ["Co", "4l", 0, 0.5, 0.2494], ["Co", "8n", 0, 0.1666, 0.2502], ["Al", "2d", 0, 0, 0.5], ["Al", "4i", 0, 0.3347, 0], ["Al", "4j", 0, 0.3336, 0.5]], "relaxed_in": "r²SCAN", "starting_structure": "a calculated one from the Alexandria database"}, "values": {"log_moment_slope_with_log_volume": 1.99, "hydrostatic_bulk_modulus_GPa": 184}, "ground_state": {"method": "r²SCAN", "program": "dft", "energy_above_hull_meV_per_atom": 47, "magnetic_order": "antiferromagnetic"}, "notes_on_the_results": {"notes": ["With 2% less and more volume (steps of 0.02 in ln V), and the shape and atoms relaxed, in the same magnetic order, the pressure changes by +3.85 and −3.51 GPa, which is a bulk modulus of 184 GPa. Each 1% of volume changes a by 0.36%, b by 0.36% and c by 0.28%.", "The integral of the spin density's size, which is 0.57 μB per atom, changes by −3.89% when squeezed and by +4.07% when stretched, so d ln m/d ln V is 1.99."]}, "run_times": {"this_property": ["r²SCAN relaxation in a fixed cell, 8 runs (24 atoms, 324 k-points, spin-polarised): from 26 s to 79 s (both of those: 3 steps) on 16 vCPUs, summing to 7.3 min."]}}